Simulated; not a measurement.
{"formula": "Y2AuSe", "space_group": "Cmcm", "property": "relaxed structure and formation energy", "method": {"name": "r²SCAN", "program": "our DFT code", "known_error": "On compounds other than oxides and halides in our tests, it missed measured formation enthalpies by 0.06 eV per atom and volumes by 1.6% on average. Its competing phases and elements may have used any of our builds. Put on one zero, their energies agreed within 0.13 meV per atom in nine of ten, but about one magnetic run in fifty ended in another state."}, "notes": ["A learned potential took the relaxation's first steps, and DFT finished it. No distortion of lower symmetry was looked for, except any that an order of spins or orbitals brings, so the crystal may be unstable against one.", "The values with spin–orbit coupling rest on a further run, with no atom moved. All the others leave it out. In our tests on six compounds, our DFT code and VASP differed by 0.01 eV per atom on average in the coupling's effect on the formation energy.", "The hull is built from a list of measured and predicted phases of these elements, in the same method. Most of those were relaxed by a learned potential and then loosely by DFT, which in a few left the potential's cell as it was.", "In our tests the cohesive energies of 22 transition metals missed by 0.4 eV per atom on average, and a compound carries its elements' errors in proportion.", "The states at the Fermi level are averaged over about 0.1 eV.", "A label such as Y1 counts that element's sites, in the structure's order.", "The formation energy is relative to hcp Y (ferromagnetic in r²SCAN, unlike the real metal; the moments lower that metal by about 40 meV per Y atom), fcc Au and trigonal Se.", "Our list of phases has no other structure of this formula, so none was compared."], "structure": {"cell": {"a": 3.947, "b": 22.831, "c": 4.288}, "sites": [["Y", "4c", 0, 0.0657, 0.25], ["Y", "4c", 0, 0.3204, 0.25], ["Au", "4c", 0, 0.4542, 0.25], ["Se", "4c", 0, 0.1929, 0.25]], "relaxed_in": "r²SCAN", "before_relaxation": {"source": "a calculated one from the Alexandria database", "space_group": "Cmcm", "cell": {"a": 4.003, "b": 22.994, "c": 4.256}, "sites": [["Y", "4c", 0, 0.0671, 0.25], ["Y", "4c", 0, 0.319, 0.25], ["Au", "4c", 0, 0.4543, 0.25], ["Se", "4c", 0, 0.1929, 0.25]]}}, "values": {"formation_energy_eV_per_atom": -1.503, "energy_above_hull_meV_per_atom": 4, "cohesive_energy_eV_per_atom": 5.05, "band_gap_eV": 0.0, "states_at_fermi_level_per_eV_per_atom": 0.47, "unenhanced_sommerfeld_coefficient_mJ_per_K2_per_mol_of_atoms": 1.11, "density_g_per_cm3": 7.8, "volume_Å3_per_atom": 24.16, "magnetic_order": "none", "formation_energy_with_spin_orbit_eV_per_atom": -1.525, "band_gap_with_spin_orbit_eV": 0.0, "states_at_fermi_level_with_spin_orbit_per_eV_per_atom": 0.46, "dimensions_of_bonding": 3, "is_polar": false, "nearest_neighbours_Å": {"Y–Se": 2.91, "Y–Au": 2.95}, "neighbours": {"Y1": "1 Se at 2.91 Å, 6 Au (4 at 2.95 and 2 at 3.22 Å) and 2 Y at 3.69 Å", "Y2": "5 Se (1 at 2.91 and 4 at 2.93 Å) and 1 Au at 3.05 Å", "Au": "7 Y (4 at 2.95, 1 at 3.05 and 2 at 3.22 Å) and 2 Au at 3.00 Å", "Se": "6 Y (2 at 2.91 and 4 at 2.93 Å) [SeY₆ octahedron, angles 84 to 96°]"}, "lowest_mixture_of_other_formulas": [{"formula": "Y6AuSe5", "space_group": "C2/m", "share_of_atoms": 0.6, "formation_energy_eV_per_atom": -1.874, "structure_is_from": "Alexandria"}, {"formula": "YAu", "space_group": "Cmcm", "share_of_atoms": 0.4, "formation_energy_eV_per_atom": -0.957, "structure_is_from": "the Materials Project"}], "energy_above_that_mixture_meV_per_atom": 4}, "notes_on_the_results": {"notes": ["Through its 1 Se, Y1 shares corners with 5 Y (Y–Se–Y 84 to 180°). Through its 5 Se, Y2 shares edges with 8 Y, and corners with 9 Y (Y–Se–Y 84 to 180°). That count leaves out Au.", "The relaxed crystal is itself among the listed phases, one from Alexandria.", "No lower state came from starting with parallel or opposed spins."]}, "run_times": {"relaxation_and_ground_state": ["The learned potential PET-MAD, first guess at the structure, which DFT may not use (8 atoms): 12 s on 4 vCPUs (AMD EPYC).", "Our DFT code, r²SCAN single point, 10 runs (8 atoms): from 10 s (160 k-points, light settings) to 27 s (160 k-points, spin-polarised, light settings) on 4 vCPUs (AMD EPYC), summing to 3.1 min.", "Our DFT code, r²SCAN single point, 3 runs (16 atoms, spin-polarised, light settings): from 8 s (80 k-points) to 38 s (144 k-points) on 16 vCPUs (AMD EPYC), summing to 62 s.", "Our DFT code, r²SCAN relaxation (8 atoms, 200 k-points, 5 steps): 13 s on 16 vCPUs (AMD EPYC).", "Our DFT code, r²SCAN single point with band energies (8 atoms, 240 k-points, bands at 254 k-points): 15 s on 16 vCPUs (AMD EPYC).", "Our DFT code, r²SCAN single point with density of states (8 atoms, 100 k-points, 800-point k-mesh for the density of states): 20 s on 4 vCPUs (AMD EPYC).", "Our DFT code, r²SCAN+SOC single point with density of states (8 atoms, 100 k-points, 800-point k-mesh for the density of states): 30 s on 16 vCPUs (AMD EPYC).", "Together these used 46 vCPU-minutes."]}}